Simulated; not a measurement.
{"formula": "NiRuRh", "space_group": "C2/m", "property": "magnetic ground state among collinear orders", "method": {"name": "r²SCAN", "program": "dft", "known_error": "On metals of V to Ni other than oxides and halides in our tests, it told rightly whether a magnet has a net moment or is an antiferromagnet in 82 of 96, made strong magnets' net moments 14% too large on average, and gave moments to 13 of 22 that have no magnetic order. Its competing phases and elements may have used any of our builds. Put on one zero, their energies agreed within 0.13 meV per atom in nine of ten, but about one magnetic run in fifty ended in another state."}, "values": {"magnetic_order": "none", "kind_of_order_is_decided_in_this_method": true, "net_moment_μB_per_formula_unit": 0.0}, "structure": {"cell": {"a": 8.224, "b": 3.637, "c": 5.343, "beta": 108.64}, "sites": [["Ni", "4i", 0.0015, 0, 0.2545], ["Ru", "4i", 0.3355, 0, 0.4203], ["Rh", "4i", 0.3334, 0, 0.9146]], "relaxed_in": "r²SCAN", "starting_structure": "a calculated one from the Alexandria database"}, "ground_state": {"method": "r²SCAN", "program": "dft", "energy_above_hull_meV_per_atom": 64}, "notes_on_the_results": {"notes": ["No lower state came from starting with parallel or opposed spins. The first, coarse run had moments, which died in the relaxation."]}}